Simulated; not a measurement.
{"formula": "LaY7O12", "space_group": "C2/c", "property": "Seebeck coefficient against doping and temperature", "of": {"carriers": "electrons"}, "method": {"name": "Boltzmann equation at a constant relaxation time, on HSE06's bands with spin–orbit coupling, as our own script fitted them to its levels and r²SCAN's", "program": "The DFT code and BoltzTraP2 26.3.1"}, "notes": ["BoltzTraP2 interpolated the bands from 144 k-points that symmetry leaves distinct, and misses further points near the edges by about 2 meV.", "Each mass is that of one parabolic band with as many electrons and the same conductivity or Seebeck coefficient.", "The values without an axis are for grains of all orientations side by side. In so low a symmetry the axes are the conductivity's principal ones, which are found anew at each doping and temperature.", "While one sign of carrier conducts, the coefficient depends on how the relaxation time changes with energy, and not on its length. The second set of values has scattering in proportion to the density of states, which in doped crystals missed measurements by more, nearly always falling short, and sometimes had the wrong sign.", "The highest power factor is sought among the dopings of 10¹⁷ to 10²¹ per cm³ that give the coefficient the carriers' own sign, and leave the Fermi level within 0.5 eV of the gap.", "Doping only moves the Fermi level in the static crystal's bands, which is crude at 10²¹ per cm³. Phonon drag and polarons are left out, and whether the crystal can be so doped or so heated isn't calculated.", "The remaining notes are on the crystal's structure and ground state.", "The gap in r²SCAN is typically 20 to 30% too narrow, by our tests."], "caution": "Some of these results are doubtful; see the notes after them.", "structure": {"cell": {"a": 15.083, "b": 10.706, "c": 10.697, "beta": 134.75}, "sites": [["La", "4a", 0, 0, 0], ["Y", "4b", 0, 0.5, 0], ["Y", "4e", 0, 0.2235, 0.25], ["Y", "4e", 0, 0.7151, 0.25], ["Y", "8f", 0.2194, 0.2513, 0.721], ["Y", "8f", 0.2463, 0.4982, 0.5269], ["O", "8f", 0.0967, 0.3718, 0.4577], ["O", "8f", 0.1067, 0.1333, 0.7555], ["O", "8f", 0.1278, 0.3584, 0.0296], ["O", "8f", 0.1333, 0.1453, 0.2381], ["O", "8f", 0.1407, 0.404, 0.7699], ["O", "8f", 0.1463, 0.107, 0.5146]], "relaxed_in": "r²SCAN", "starting_structure": "an ordered model of a disordered alloy, made by putting other elements into a structure from the Materials Project or the Crystallography Open Database and relaxing it with the learned potential PET-OMat"}, "values": {"net_doping_per_cm3": [1e+18, 1e+19, 1e+20, 1e+21], "seebeck_coefficient_microvolt_per_K": {"300 K": [-420, -227, -78, -15], "600 K": [-514, -318, -143, -42], "900 K": [-582, -385, -201, -71]}, "seebeck_coefficient_with_scattering_by_density_of_states_microvolt_per_K": {"300 K": [-368, -180, -41, 78], "600 K": [-454, -258, -81, 72], "900 K": [-513, -316, -127, 38]}, "seebeck_coefficient_by_axis_microvolt_per_K": {"best conducting": {"300 K": [-420, -228, -80, -24], "600 K": [-516, -320, -144, -50], "900 K": [-584, -387, -208, -77]}, "second": {"300 K": [-419, -227, -78, -8], "600 K": [-517, -321, -148, -40], "900 K": [-588, -391, -202, -71]}, "third": {"300 K": [-419, -226, -74, -11], "600 K": [-508, -312, -135, -35], "900 K": [-574, -377, -192, -64]}}, "conductivity_over_relaxation_time_1e18_per_ohm_m_s": {"300 K": [0.047, 0.47, 4.2, 16], "600 K": [0.041, 0.4, 3.5, 14], "900 K": [0.029, 0.29, 2.5, 12]}, "conductivity_over_relaxation_time_by_axis_1e18_per_ohm_m_s": {"best conducting": {"300 K": [0.048, 0.48, 4.3, 19], "600 K": [0.042, 0.42, 3.7, 16], "900 K": [0.03, 0.3, 2.7, 13]}, "second": {"300 K": [0.048, 0.47, 4.2, 16], "600 K": [0.041, 0.41, 3.6, 14], "900 K": [0.03, 0.3, 2.7, 12]}, "third": {"300 K": [0.046, 0.46, 4.0, 12], "600 K": [0.039, 0.39, 3.3, 11], "900 K": [0.027, 0.27, 2.3, 9.6]}}, "fermi_level_above_the_conduction_band_bottom_eV": {"300 K": [-0.06, 0.01, 0.12, 0.35], "600 K": [-0.18, -0.06, 0.1, 0.32], "900 K": [-0.34, -0.16, 0.03, 0.28]}, "conductivity_mass_in_electron_masses": {"300 K": [0.59, 0.6, 0.67, 1.8], "600 K": [0.69, 0.7, 0.8, 2.1], "900 K": [0.96, 0.97, 1.1, 2.4]}, "seebeck_mass_in_electron_masses": {"300 K": [0.56, 0.56, 0.58, 0.51], "600 K": [0.59, 0.59, 0.61, 0.71], "900 K": [0.66, 0.67, 0.7, 0.81]}, "highest_power_factor_over_relaxation_time_1e10_W_per_m_K2_s": {"300 K": 2.9, "600 K": 7.2, "900 K": 11}, "doping_at_that_power_factor_per_cm3": {"300 K": 3e+19, "600 K": 9e+19, "900 K": 2e+20}, "seebeck_coefficient_at_that_power_factor_microvolt_per_K": {"300 K": -137, "600 K": -150, "900 K": -166}, "gap_of_these_bands_eV": 5.55}, "ground_state": {"method": "r²SCAN", "program": "dft", "energy_above_hull_meV_per_atom": 13, "magnetic_order": "none"}, "notes_on_the_results": {"notes": ["The bands are r²SCAN's, corrected by a fit to HSE06's own levels at 36 k-points. Near the edges the fit misses a point that is left out of it by about 6 meV, on average.", "The bands have a gap of 5.55 eV, against a gap of 4.59 eV in r²SCAN with spin–orbit coupling. HSE06 places f bands only roughly, so these results would be unreliable if the narrow f bands of La lay near a band edge, which this calculation doesn't tell.", "Within 0.3 eV of their bottom, the conduction bands have minima at Γ (one valley) and at the zone-boundary point k = (1, 0, 0) (one valley, 0.28 eV higher). Here k is in the reciprocal axes of the conventional cell. Valleys with a barrier of under 15 meV between them count as one."], "on_the_method": {"known_error": "In our only tests with gaps over 1 eV in r²SCAN, on three oxides and TiCoSb, whose gaps reach 2.2 eV, it fell short of all 14 measured coefficients, typically by a third."}}, "run_times": {"this_property": ["r²SCAN+SOC single point with band energies, 8 runs (40 atoms, 24 k-points): from 34 s (bands at 6 k-points) to 87 s (bands at 38 k-points) on 16 vCPUs (AMD EPYC), summing to 8.6 min.", "Gaussian-process model of a hybrid's correction to the bands, 3 runs: 1 to 2 s each on 4 vCPUs (AMD EPYC), summing to 4 s.", "HSE06+SOC single point with band energies, 5 runs (40 atoms, 2×2×2 k-mesh, bands at 6 k-points, light settings): 2.7 to 4.3 min each on 32 vCPUs (AMD EPYC), summing to 18 min.", "BoltzTraP2, band interpolation and Boltzmann transport (40 atoms, 39 bands, 144 irreducible k-points): 5 s on 4 vCPUs (AMD EPYC).", "BoltzTraP2, band interpolation and search for valleys (40 atoms, 39 bands, 144 irreducible k-points): 2 s on 4 vCPUs (AMD EPYC).", "Together these used 12 vCPU-hours."]}}